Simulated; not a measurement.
{"material": "amorphous SiO₂/largely crystalline HfO₂ with an oxide layer of 50% B and 50% Zr", "family": "dipole layers between amorphous silica and largely crystalline hafnia", "design": {"dopant": "B", "codopant": "Zr", "share": 50}, "added_cations_1e14_per_cm2": {"B": 3.63, "Zr": 3.63}, "method": "Learned potentials made this structure. NEP89 quenched the two films, and PET-MAD relaxed them, and then, with every mass set to 25 u, melted the middle of the stack at 5000 K, held it at 3200 K for 4.5 ps, cooled it to 1400 K in 9 ps and then to 100 K, and relaxed it. r²SCAN at 500 eV (PAW, Γ point, dipole correction) then relaxed it for up to 12 steps, towards 0.12 eV/Å. Atoms tagged 0 stayed where the potentials put them, and those tagged 2 moved as one body. The undoped stacks' and crystalline oxides' values were calculated beforehand in the DFT code, with the same PAW files. A threshold shift is the vacuum step of a blank, which is the same stack with a layer of HfO₂, less this stack's.", "check_against_measurements": "This method missed its check: for six elements, differences between mean shifts were 0.32 V off, where 0.25 was allowed and predicting no change gives 0.44. That supports a large change's direction, and not its size. The other quantities are unchecked. No measured shift was compared for B. No measured shift was compared for Zr.", "limits": "There is no silicon channel, gate metal or fixed charge, and the layer was put at the interface by hand. The potentials have no explicit long-range electrostatics. PET-MAD's energies favour large dipoles more than r²SCAN's do, so it probably exaggerates differences between layers. The slab's free faces can set its gap. The melt's height is fixed by an assumed volume for each oxide, which the added thickness mostly repeats.", "note": "This is one small glass. Its step scatters from glass to glass by 0.6 to 1.2 V, depending on the layer, so only the mean of many is a prediction. A state's shares are as the DFT code divides it among the atoms, and another division would give other shares.", "zero_of_the_shifts": "The blank only adds HfO₂ to HfO₂, which should shift nothing, yet its vacuum step lies 0.26 ± 0.05 V from that of the stack with no layer, for an unknown cause. So the zero of these shifts is unsure by about that much, and those from the blank were mostly more negative than the measured ones. This layer's mean shift is negative from the blank and positive from the stack with no layer, so the calculation doesn't show which way it moves a threshold.", "threshold_shift_of_all_cells_V": {"mean": -0.126, "standard_error": 0.064, "cells": 127, "mean_from_the_stack_with_no_layer": 0.138}, "r2SCAN": {"vacuum_step_hafnia_less_silica_eV": -1.723, "slab_gap_eV": 3.894, "highest_filled_state_shares": {"Si": 0.01, "O": 0.95, "Hf": 0.03, "Zr": 0.0, "B": 0.0}, "lowest_empty_state_shares": {"Si": 0.0, "O": 0.42, "Hf": 0.46, "Zr": 0.12, "B": 0.0}, "threshold_shift_V": -0.129, "largest_force_left_eV_per_angstrom": 0.12, "dopants": {"B": {"effective_coordination_number": 3.23, "oxygen_bond_angstrom": 1.39, "share_of_its_oxygens_on_Si": 0.54, "share_of_its_oxygens_on_Hf": 0.38}, "Zr": {"effective_coordination_number": 4.74, "oxygen_bond_angstrom": 2.041, "share_of_its_oxygens_on_Si": 0.41, "share_of_its_oxygens_on_Hf": 0.47}}, "Si_O_Si_bridges": 39, "oxygens_on_one_Si": 18, "O_O_bonds": 0}, "structure_from_the_learned_potentials": {"cell_angstrom": [10.5, 10.5, 29.0], "elements": "Si Si Si O O O O O Si O O O O O O O O O Si O Si O O O Si O O O O O Si O Si O O Si Si O Si Si Si O O O Si O O O Si O O Si O Si Si O O O O O O O O Si O O O Si Si O Si Si Hf O O Hf Hf O Hf O O O O O O Hf O Hf O Hf Hf O O Hf Hf O O O O Hf O O Hf O O O O Hf Hf Hf O Hf O O O O O Hf O O O O O Hf O Hf Hf O Hf O O O Hf O Hf O O O O O Hf O O O O O O O O Zr O Zr Zr O O O B Zr O O O B B O O B", "tags": "1010001100100101101101001010101101011000111101100110110100011001010110001221222122211212222212121222111211211122111121211121212211112222212111211111111111111111111111", "positions_angstrom": [[5.081, 9.478, 10.74], [5.356, 6.507, 5.957], [5.488, 1.663, 9.294], [4.18, 5.397, 5.796], [1.628, 4.806, 5.724], [1.114, 8.47, 7.891], [4.806, 2.632, 10.369], [5.74, 4.039, 12.376], [8.049, 5.33, 6.169], [6.78, 2.412, 8.622], [1.381, 3.644, 13.951], [6.089, 2.103, 6.105], [2.906, 4.525, 8.02], [1.298, 8.728, 15.787], [0.042, 10.028, 6.092], [3.725, 0.899, 15.87], [3.269, 3.506, 12.304], [6.75, 5.894, 5.364], [2.944, 5.576, 9.271], [9.666, 1.376, 10.478], [1.043, 8.726, 6.299], [3.472, 9.561, 10.861], [2.514, 9.02, 5.74], [9.442, 9.755, 8.425], [0.538, 1.673, 9.63], [4.476, 9.098, 7.643], [7.321, 2.76, 15.285], [7.927, 3.803, 6.677], [9.37, 10.335, 12.72], [8.487, 1.21, 6.874], [0.364, 4.574, 10.426], [1.728, 0.886, 10.402], [0.017, 8.71, 9.049], [9.78, 10.472, 15.668], [3.513, 2.834, 6.083], [1.924, 9.946, 11.164], [10.005, 4.754, 16.385], [0.571, 7.324, 5.638], [4.574, 1.642, 6.456], [4.758, 7.742, 8.477], [3.792, 2.431, 16.356], [0.823, 9.018, 10.399], [7.004, 8.12, 13.762], [7.806, 1.886, 12.304], [0.358, 5.767, 6.078], [5.774, 0.272, 10.055], [1.535, 5.656, 10.086], [5.62, 6.753, 7.54], [9.351, 6.058, 8.603], [0.906, 3.224, 9.751], [9.394, 4.957, 9.802], [4.083, 9.208, 6.062], [4.098, 5.135, 10.354], [2.931, 4.018, 13.8], [9.804, 0.37, 7.296], [9.589, 7.439, 9.371], [4.896, 7.964, 5.338], [0.142, 5.61, 7.698], [4.504, 1.344, 8.061], [10.336, 2.211, 12.943], [0.208, 4.39, 12.025], [0.369, 1.413, 8.001], [4.37, 0.25, 5.639], [4.514, 3.895, 11.318], [9.456, 5.36, 5.342], [3.854, 7.214, 15.834], [3.315, 7.041, 8.644], [4.578, 6.5, 14.59], [9.287, 1.292, 12.061], [8.207, 6.273, 7.489], [3.06, 4.377, 6.397], [7.349, 2.369, 7.086], [1.985, 6.874, 16.402], [9.917, 5.317, 23.606], [6.421, 8.124, 23.661], [8.246, 4.386, 19.437], [1.171, 9.275, 23.23], [9.919, 0.067, 23.607], [8.168, 4.025, 23.235], [9.448, 9.164, 18.803], [1.169, 7.806, 21.84], [1.168, 5.281, 21.648], [2.918, 5.318, 23.602], [6.448, 6.736, 20.07], [7.488, 8.035, 17.023], [2.919, 1.442, 22.132], [4.538, 8.372, 18.55], [8.171, 9.274, 23.235], [6.416, 2.875, 23.662], [6.418, 1.438, 22.137], [1.169, 4.026, 23.23], [8.167, 2.554, 21.848], [4.825, 0.415, 18.447], [2.92, 6.692, 22.132], [8.208, 0.308, 19.423], [4.678, 0.031, 21.649], [1.054, 7.521, 18.085], [2.92, 8.128, 23.657], [4.674, 5.282, 21.65], [4.67, 4.025, 23.232], [10.472, 1.092, 17.727], [3.13, 1.44, 20.029], [1.049, 5.836, 19.328], [8.17, 7.804, 21.846], [8.515, 5.284, 15.814], [7.697, 5.717, 18.173], [8.168, 5.278, 21.652], [0.408, 9.554, 17.422], [8.865, 1.729, 16.406], [5.996, 9.444, 17.489], [4.672, 7.806, 21.844], [9.917, 1.439, 22.134], [9.602, 7.773, 14.399], [0.607, 5.695, 15.674], [4.78, 7.525, 13.344], [6.607, 1.447, 20.062], [8.168, 0.029, 21.652], [3.698, 9.812, 19.587], [6.418, 5.316, 23.609], [2.614, 2.726, 17.464], [1.41, 3.675, 19.253], [2.36, 5.235, 17.744], [1.168, 0.031, 21.648], [8.073, 7.566, 19.048], [9.922, 8.127, 23.658], [4.751, 5.817, 19.388], [4.673, 9.275, 23.232], [1.167, 2.554, 21.84], [1.169, 1.671, 19.234], [5.227, 1.059, 14.007], [1.917, 10.166, 18.668], [9.841, 1.513, 20.075], [6.42, 6.689, 22.136], [4.67, 2.556, 21.842], [9.918, 6.69, 22.133], [6.42, 0.065, 23.61], [2.92, 0.068, 23.6], [7.541, 0.452, 17.513], [2.917, 2.878, 23.656], [3.74, 3.989, 19.221], [5.01, 2.391, 19.244], [2.903, 6.561, 20.026], [9.92, 2.877, 23.659], [10.096, 4.928, 18.018], [6.25, 4.042, 19.609], [1.601, 9.821, 12.741], [5.208, 5.532, 17.519], [6.036, 5.807, 15.033], [8.085, 3.087, 17.907], [0.062, 9.457, 14.045], [10.084, 3.202, 15.976], [7.926, 7.185, 15.173], [6.441, 2.518, 13.496], [5.804, 9.308, 12.16], [6.964, 9.216, 19.415], [9.66, 6.451, 19.989], [0.466, 3.412, 12.953], [6.641, 4.473, 16.736], [3.805, 3.339, 15.016], [5.452, 9.827, 15.633], [5.19, 2.793, 17.176], [4.804, 0.396, 15.119], [2.566, 3.939, 18.358], [3.356, 5.557, 14.008], [5.454, 8.153, 9.858], [5.857, 8.324, 13.088]]}, "structure_after_r2SCAN": {"cell_angstrom": [10.5, 10.5, 29.0], "elements": "Si Si Si O O O O O Si O O O O O O O O O Si O Si O O O Si O O O O O Si O Si O O Si Si O Si Si Si O O O Si O O O Si O O Si O Si Si O O O O O O O O Si O O O Si Si O Si Si Hf O O Hf Hf O Hf O O O O O O Hf O Hf O Hf Hf O O Hf Hf O O O O Hf O O Hf O O O O Hf Hf Hf O Hf O O O O O Hf O O O O O Hf O Hf Hf O Hf O O O Hf O Hf O O O O O Hf O O O O O O O O Zr O Zr Zr O O O B Zr O O O B B O O B", "tags": "1010001100100101101101001010101101011000111101100110110100011001010110001221222122211212222212121222111211211122111121211121212211112222212111211111111111111111111111", "positions_angstrom": [[5.087, 9.522, 10.675], [5.356, 6.507, 5.957], [5.492, 1.677, 9.281], [4.18, 5.397, 5.796], [1.628, 4.806, 5.724], [1.114, 8.47, 7.891], [4.838, 2.631, 10.39], [5.744, 4.203, 12.288], [8.049, 5.33, 6.169], [6.78, 2.412, 8.622], [1.418, 3.698, 13.9], [6.089, 2.103, 6.105], [2.906, 4.525, 8.02], [1.319, 8.969, 15.636], [0.042, 10.028, 6.092], [3.668, 1.158, 15.758], [3.269, 3.605, 12.218], [6.75, 5.894, 5.364], [2.935, 5.588, 9.248], [9.671, 1.502, 10.43], [1.043, 8.726, 6.299], [3.48, 9.614, 10.769], [2.514, 9.02, 5.74], [9.442, 9.755, 8.425], [0.555, 1.737, 9.596], [4.476, 9.098, 7.643], [7.336, 2.949, 15.155], [7.927, 3.803, 6.677], [9.338, 10.414, 12.591], [8.487, 1.21, 6.874], [0.374, 4.601, 10.4], [1.736, 0.941, 10.358], [0.017, 8.71, 9.049], [9.785, 10.688, 15.536], [3.513, 2.834, 6.083], [1.945, 10.004, 11.101], [10.023, 4.992, 16.263], [0.571, 7.324, 5.638], [4.574, 1.642, 6.456], [4.758, 7.742, 8.477], [3.804, 2.684, 16.242], [0.83, 9.054, 10.386], [6.928, 8.432, 13.829], [7.795, 2.012, 12.227], [0.358, 5.767, 6.078], [5.82, 0.275, 9.976], [1.544, 5.694, 10.089], [5.62, 6.753, 7.54], [9.351, 6.058, 8.603], [0.949, 3.28, 9.702], [9.391, 4.957, 9.798], [4.083, 9.208, 6.062], [4.138, 5.171, 10.27], [2.936, 4.168, 13.691], [9.804, 0.37, 7.296], [9.602, 7.434, 9.378], [4.896, 7.964, 5.338], [0.142, 5.61, 7.698], [4.504, 1.344, 8.061], [10.324, 2.252, 12.946], [0.201, 4.406, 11.995], [0.369, 1.413, 8.001], [4.37, 0.25, 5.639], [4.532, 3.956, 11.247], [9.456, 5.36, 5.342], [3.871, 7.408, 15.645], [3.315, 7.041, 8.644], [4.581, 6.629, 14.429], [9.265, 1.394, 11.997], [8.207, 6.273, 7.489], [3.06, 4.377, 6.397], [7.349, 2.369, 7.086], [1.996, 7.114, 16.221], [9.94, 5.669, 23.436], [6.444, 8.476, 23.491], [8.253, 4.609, 19.311], [1.194, 9.627, 23.06], [9.942, 0.419, 23.437], [8.191, 4.377, 23.065], [9.47, 9.457, 18.651], [1.192, 8.157, 21.67], [1.19, 5.633, 21.478], [2.941, 5.67, 23.432], [6.438, 7.072, 19.908], [7.494, 8.295, 16.912], [2.942, 1.794, 21.962], [4.554, 8.665, 18.404], [8.194, 9.626, 23.065], [6.439, 3.227, 23.492], [6.441, 1.79, 21.967], [1.191, 4.377, 23.06], [8.19, 2.906, 21.678], [4.853, 0.703, 18.324], [2.943, 7.043, 21.962], [8.245, 0.624, 19.238], [4.7, 0.383, 21.479], [1.061, 7.793, 17.902], [2.943, 8.48, 23.487], [4.697, 5.634, 21.48], [4.692, 4.377, 23.062], [10.444, 1.339, 17.604], [3.143, 1.749, 19.869], [1.064, 6.139, 19.177], [8.193, 8.156, 21.676], [8.52, 5.502, 15.723], [7.743, 5.978, 18.083], [8.191, 5.63, 21.482], [0.442, 9.805, 17.286], [8.889, 1.956, 16.232], [6.022, 9.734, 17.352], [4.694, 8.158, 21.674], [9.94, 1.791, 21.964], [9.6, 7.95, 14.31], [0.623, 5.914, 15.521], [4.824, 7.606, 13.156], [6.649, 1.773, 19.898], [8.191, 0.381, 21.482], [3.719, 10.102, 19.44], [6.441, 5.667, 23.439], [2.624, 3.01, 17.336], [1.442, 3.975, 19.117], [2.396, 5.527, 17.595], [1.19, 0.382, 21.478], [8.091, 7.852, 18.921], [9.945, 8.479, 23.488], [4.763, 6.136, 19.217], [4.696, 9.627, 23.062], [1.19, 2.906, 21.671], [1.184, 1.97, 19.06], [5.155, 1.265, 13.879], [1.946, 10.463, 18.51], [9.847, 1.906, 19.914], [6.443, 7.041, 21.966], [4.692, 2.908, 21.672], [9.941, 7.042, 21.964], [6.442, 0.417, 23.441], [2.943, 0.42, 23.43], [7.547, 0.727, 17.341], [2.94, 3.229, 23.486], [3.764, 4.294, 19.073], [5.015, 2.684, 19.119], [2.914, 6.899, 19.863], [9.942, 3.229, 23.489], [10.126, 5.189, 17.89], [6.26, 4.342, 19.47], [1.642, 9.936, 12.682], [5.258, 5.798, 17.37], [6.032, 5.939, 14.884], [8.089, 3.338, 17.771], [0.067, 9.628, 13.941], [10.098, 3.443, 15.852], [7.927, 7.401, 15.089], [6.428, 2.682, 13.402], [5.793, 9.484, 12.11], [7.002, 9.538, 19.276], [9.719, 6.814, 19.841], [0.477, 3.448, 12.933], [6.666, 4.702, 16.614], [3.872, 3.58, 14.903], [5.364, 10.059, 15.531], [5.202, 3.038, 17.05], [4.73, 0.625, 15.002], [2.591, 4.237, 18.225], [3.316, 5.726, 13.852], [5.454, 8.159, 9.86], [5.838, 8.508, 13.034]]}, "run_times": ["melt and quench of 2 cells with the learned potential PET-MAD, 64 runs (166 atoms): 2,030 to 6,661 s each on 4 vCPUs (AMD EPYC, Intel Xeon).", "r²SCAN relaxation, 127 runs (166 atoms): 93 to 760 s each on 16 vCPUs (AMD EPYC, Intel Xeon).", "HSE06 single point, 4 runs (166 atoms): 392 to 608 s each on 16 vCPUs (AMD EPYC)."]}